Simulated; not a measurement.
{"material": "amorphous SiO₂/largely crystalline HfO₂ with an oxide layer of 75% Sr and 25% Ta", "family": "dipole layers between amorphous silica and largely crystalline hafnia", "design": {"dopant": "Sr", "codopant": "Ta", "share": 25}, "added_cations_1e14_per_cm2": {"Sr": 5.44, "Ta": 1.81}, "method": "Learned potentials made this structure. NEP89 quenched the two films, and PET-MAD relaxed them, and then, with every mass set to 25 u, melted the middle of the stack at 5000 K, held it at 3200 K for 4.5 ps, cooled it to 1400 K in 9 ps and then to 100 K, and relaxed it. r²SCAN at 500 eV (PAW, Γ point, dipole correction) then relaxed it for up to 12 steps, towards 0.12 eV/Å. Atoms tagged 0 stayed where the potentials put them, and those tagged 2 moved as one body. The undoped stacks' and crystalline oxides' values were calculated beforehand in the DFT code, with the same PAW files. A threshold shift is the vacuum step of a blank, which is the same stack with a layer of HfO₂, less this stack's.", "check_against_measurements": "This method missed its check: for six elements, differences between mean shifts were 0.32 V off, where 0.25 was allowed and predicting no change gives 0.44. That supports a large change's direction, and not its size. The other quantities are unchecked. Measured with Sr alone, in other stacks: the most negative of five caps of unknown dose (Kirsch et al., Applied Physics Letters, 2008), whose shifts were 0.25 to 0.6 V in size (Sivasubramani et al., VLSI Symposium 2007).", "limits": "There is no silicon channel, gate metal or fixed charge, and the layer was put at the interface by hand. The potentials have no explicit long-range electrostatics. PET-MAD's energies favour large dipoles more than r²SCAN's do, so it probably exaggerates differences between layers. The slab's free faces can set its gap. The melt's height is fixed by an assumed volume for each oxide, which the added thickness mostly repeats.", "note": "This is one small glass. Its step scatters from glass to glass by 0.6 to 1.2 V, depending on the layer, so only the mean of many is a prediction. A state's shares are as the DFT code divides it among the atoms, and another division would give other shares.", "zero_of_the_shifts": "The blank only adds HfO₂ to HfO₂, which should shift nothing, yet its vacuum step lies 0.26 ± 0.05 V from that of the stack with no layer, for an unknown cause. So the zero of these shifts is unsure by about that much, and those from the blank were mostly more negative than the measured ones.", "threshold_shift_of_all_cells_V": {"mean": -0.908, "standard_error": 0.078, "cells": 128, "mean_from_the_stack_with_no_layer": -0.643}, "r2SCAN": {"vacuum_step_hafnia_less_silica_eV": -2.276, "slab_gap_eV": 1.877, "highest_filled_state_shares": {"Si": 0.07, "O": 0.93, "Hf": 0.0, "Sr": 0.0, "Ta": 0.0}, "lowest_empty_state_shares": {"Si": 0.01, "O": 0.35, "Hf": 0.13, "Sr": 0.0, "Ta": 0.51}, "threshold_shift_V": 1.425, "largest_force_left_eV_per_angstrom": 0.116, "dopants": {"Sr": {"effective_coordination_number": 5.04, "oxygen_bond_angstrom": 2.54, "share_of_its_oxygens_on_Si": 0.46, "share_of_its_oxygens_on_Hf": 0.5}, "Ta": {"effective_coordination_number": 5.15, "oxygen_bond_angstrom": 1.943, "share_of_its_oxygens_on_Si": 0.18, "share_of_its_oxygens_on_Hf": 0.64}}, "Si_O_Si_bridges": 44, "oxygens_on_one_Si": 8, "O_O_bonds": 0}, "structure_from_the_learned_potentials": {"cell_angstrom": [10.5, 10.5, 29.0], "elements": "Si O Si O O O O O O Si O O O O Si Si O Si O Si O O O O Si O Si Si O O Si O O Si Si Si O O O Si O Si O O O Si Si Si Si O O O O O O O O O O O Si Si O O Si O O Si O O O O O O O Hf Hf O O Hf O O O Hf O O Hf O Hf O O Hf O Hf O O Hf Hf O O Hf O O Hf O O O O Hf Hf Hf O O O O O Hf O Hf O O O O O O O O Hf Hf O O O Hf Hf Hf O O O O O O Hf Hf O O Sr Sr O O O Sr O O O Sr Sr Sr O O O Ta Ta O", "tags": "0001010000110101000111100111100111110110010100100001100100011101111000111121211111212121212121111122121121212222111221222221121112212212122212221111111111111111111", "positions_angstrom": [[9.522, 5.212, 6.286], [1.116, 10.161, 7.496], [8.882, 2.516, 6.279], [1.43, 10.36, 12.167], [2.77, 6.05, 5.453], [8.227, 2.94, 12.231], [8.828, 3.955, 5.502], [6.67, 3.954, 8.852], [2.35, 8.626, 5.571], [1.227, 9.735, 5.907], [9.967, 1.67, 14.811], [7.219, 6.585, 10.838], [7.623, 1.512, 6.012], [4.535, 8.247, 9.977], [9.323, 7.994, 6.226], [3.382, 4.465, 9.021], [2.025, 3.406, 5.191], [4.542, 7.228, 8.736], [2.175, 1.933, 7.242], [2.551, 0.386, 11.178], [8.358, 0.941, 10.603], [0.794, 1.935, 9.399], [2.581, 2.035, 11.374], [5.944, 7.46, 7.918], [6.15, 8.318, 6.538], [3.901, 10.111, 11.747], [8.784, 6.626, 11.393], [0.033, 8.026, 9.259], [2.626, 0.24, 9.53], [8.635, 5.38, 7.653], [1.447, 2.0, 5.784], [7.121, 9.237, 10.238], [6.098, 2.186, 10.785], [6.972, 8.117, 11.395], [9.303, 3.908, 11.542], [1.451, 2.887, 10.576], [1.71, 0.561, 5.064], [4.237, 3.122, 9.272], [5.653, 8.283, 12.297], [3.375, 7.465, 6.022], [9.518, 6.581, 5.443], [7.318, 1.656, 11.704], [7.717, 8.217, 6.118], [4.295, 5.751, 9.369], [3.365, 7.484, 7.647], [2.111, 4.739, 6.167], [10.035, 0.32, 15.681], [8.258, 4.146, 8.629], [6.875, 0.624, 7.178], [3.033, 4.495, 7.463], [9.944, 7.774, 7.732], [7.048, 0.773, 12.984], [9.174, 5.342, 12.326], [5.924, 9.937, 6.63], [8.842, 2.826, 7.877], [9.743, 9.425, 9.807], [4.935, 7.755, 5.566], [0.576, 4.932, 6.666], [10.242, 9.147, 5.537], [1.552, 8.022, 9.552], [8.325, 10.143, 9.597], [5.762, 2.678, 9.277], [5.98, 1.523, 8.17], [9.82, 6.871, 10.231], [4.213, 8.535, 11.519], [9.01, 4.248, 10.022], [8.425, 8.033, 12.257], [1.67, 0.915, 8.394], [10.326, 1.927, 5.907], [8.086, 10.448, 8.023], [2.071, 4.264, 9.971], [3.147, 7.507, 12.173], [9.982, 9.054, 18.145], [1.51, 1.098, 20.242], [1.446, 4.663, 23.932], [1.466, 10.319, 18.439], [8.451, 6.108, 22.402], [8.382, 1.337, 20.172], [8.475, 9.055, 20.101], [10.199, 7.751, 19.787], [6.633, 1.111, 18.22], [9.846, 3.932, 18.678], [6.694, 2.273, 21.926], [10.344, 2.413, 19.854], [1.439, 2.22, 23.869], [8.766, 5.483, 16.278], [3.195, 3.516, 23.508], [1.451, 6.36, 20.256], [6.696, 3.522, 23.512], [5.047, 5.018, 16.606], [4.949, 9.914, 23.928], [3.236, 2.418, 19.768], [10.193, 7.515, 21.911], [3.164, 7.727, 19.758], [6.974, 3.953, 18.662], [1.021, 0.138, 16.439], [4.873, 10.285, 18.286], [3.494, 3.962, 16.009], [6.699, 10.242, 22.115], [8.452, 9.92, 23.926], [6.538, 2.346, 19.812], [3.199, 4.986, 22.116], [3.376, 3.74, 18.144], [6.731, 7.799, 19.791], [10.195, 10.242, 22.105], [9.925, 9.487, 14.777], [3.194, 2.265, 21.921], [10.394, 6.438, 18.222], [4.949, 0.857, 22.406], [10.199, 8.769, 23.494], [1.447, 0.854, 22.394], [10.188, 2.269, 21.915], [4.949, 8.85, 19.794], [3.235, 6.288, 18.322], [8.467, 6.417, 20.134], [8.447, 2.227, 23.878], [4.949, 6.105, 22.405], [1.54, 3.601, 19.909], [3.2, 8.768, 23.499], [6.709, 7.521, 21.92], [3.202, 7.514, 21.916], [3.201, 10.238, 22.108], [4.943, 4.666, 23.936], [1.411, 8.89, 19.938], [4.985, 6.373, 20.279], [1.448, 7.472, 23.864], [4.927, 1.063, 20.217], [1.472, 5.055, 18.483], [8.45, 5.333, 18.164], [8.458, 7.477, 23.877], [6.698, 4.993, 22.123], [6.592, 6.512, 18.224], [8.447, 0.861, 22.4], [1.448, 6.1, 22.398], [5.061, 5.041, 18.664], [4.942, 2.223, 23.882], [3.387, 5.191, 14.33], [4.954, 7.473, 23.875], [8.448, 4.671, 23.933], [10.198, 4.987, 22.112], [4.914, 3.589, 20.112], [6.704, 8.77, 23.504], [10.194, 3.517, 23.504], [1.45, 9.914, 23.919], [4.068, 2.253, 15.348], [2.916, 0.122, 14.827], [4.876, 7.515, 16.379], [4.989, 10.008, 16.319], [3.178, 1.031, 18.27], [2.859, 8.001, 15.037], [10.272, 7.507, 15.967], [10.19, 1.001, 18.518], [0.295, 3.302, 11.682], [8.642, 0.272, 16.628], [9.681, 10.278, 12.591], [10.203, 4.094, 14.876], [6.49, 1.18, 15.398], [1.526, 4.55, 16.502], [0.726, 6.33, 13.997], [3.114, 8.998, 18.076], [2.492, 6.714, 13.783], [8.436, 10.346, 18.544], [6.911, 9.151, 18.182]]}, "structure_after_r2SCAN": {"cell_angstrom": [10.5, 10.5, 29.0], "elements": "Si O Si O O O O O O Si O O O O Si Si O Si O Si O O O O Si O Si Si O O Si O O Si Si Si O O O Si O Si O O O Si Si Si Si O O O O O O O O O O O Si Si O O Si O O Si O O O O O O O Hf Hf O O Hf O O O Hf O O Hf O Hf O O Hf O Hf O O Hf Hf O O Hf O O Hf O O O O Hf Hf Hf O O O O O Hf O Hf O O O O O O O O Hf Hf O O O Hf Hf Hf O O O O O O Hf Hf O O Sr Sr O O O Sr O O O Sr Sr Sr O O O Ta Ta O", "tags": "0001010000110101000111100111100111110110010100100001100100011101111000111121211111212121212121111122121121212222111221222221121112212212122212221111111111111111111", "positions_angstrom": [[9.522, 5.212, 6.286], [1.116, 10.161, 7.496], [8.882, 2.516, 6.279], [1.666, 10.372, 12.196], [2.77, 6.05, 5.453], [8.234, 2.932, 12.21], [8.828, 3.955, 5.502], [6.67, 3.954, 8.852], [2.35, 8.626, 5.571], [1.227, 9.735, 5.907], [10.28, 1.571, 14.512], [7.286, 6.607, 10.828], [7.623, 1.512, 6.012], [4.623, 8.317, 9.909], [9.323, 7.994, 6.226], [3.387, 4.475, 9.017], [2.025, 3.406, 5.191], [4.542, 7.228, 8.736], [2.175, 1.933, 7.242], [2.692, 0.448, 11.133], [8.446, 0.991, 10.515], [0.792, 1.909, 9.418], [2.625, 2.089, 11.351], [5.944, 7.46, 7.918], [6.15, 8.318, 6.538], [4.097, 10.23, 11.652], [8.855, 6.622, 11.376], [0.101, 8.022, 9.24], [2.699, 0.293, 9.497], [8.635, 5.38, 7.653], [1.447, 2.0, 5.784], [7.202, 9.268, 10.258], [6.129, 2.15, 10.77], [7.074, 8.137, 11.398], [9.312, 3.899, 11.524], [1.462, 2.895, 10.556], [1.71, 0.561, 5.064], [4.248, 3.139, 9.283], [5.738, 8.322, 12.274], [3.375, 7.465, 6.022], [9.518, 6.581, 5.443], [7.39, 1.625, 11.633], [7.717, 8.217, 6.118], [4.281, 5.769, 9.4], [3.365, 7.484, 7.647], [2.111, 4.739, 6.167], [10.332, 0.244, 15.41], [8.258, 4.146, 8.629], [6.875, 0.624, 7.178], [3.033, 4.495, 7.463], [9.944, 7.774, 7.732], [7.196, 0.662, 12.863], [9.206, 5.327, 12.309], [5.924, 9.937, 6.63], [8.842, 2.826, 7.877], [9.802, 9.432, 9.789], [4.935, 7.755, 5.566], [0.576, 4.932, 6.666], [10.242, 9.147, 5.537], [1.602, 8.064, 9.54], [8.388, 10.15, 9.57], [5.769, 2.675, 9.275], [5.98, 1.523, 8.17], [9.887, 6.863, 10.219], [4.344, 8.64, 11.437], [9.032, 4.24, 10.01], [8.515, 8.024, 12.259], [1.67, 0.915, 8.394], [10.326, 1.927, 5.907], [8.086, 10.448, 8.023], [2.057, 4.272, 9.944], [3.236, 7.649, 12.053], [10.293, 8.996, 17.858], [1.862, 1.037, 19.951], [1.787, 4.607, 23.632], [1.813, 10.257, 18.147], [8.792, 6.052, 22.102], [8.71, 1.256, 19.861], [8.822, 8.989, 19.83], [10.531, 7.69, 19.495], [6.914, 1.095, 17.895], [10.185, 3.874, 18.405], [7.035, 2.216, 21.626], [10.694, 2.355, 19.56], [1.78, 2.164, 23.569], [9.067, 5.382, 16.007], [3.536, 3.459, 23.208], [1.787, 6.294, 19.96], [7.037, 3.466, 23.213], [5.401, 4.936, 16.324], [5.29, 9.858, 23.629], [3.579, 2.349, 19.461], [10.534, 7.459, 21.611], [3.49, 7.656, 19.457], [7.319, 3.902, 18.404], [1.314, 0.064, 16.161], [5.209, 10.205, 17.993], [3.815, 3.919, 15.729], [7.04, 10.186, 21.815], [8.793, 9.864, 23.626], [6.866, 2.279, 19.509], [3.54, 4.93, 21.817], [3.723, 3.68, 17.852], [7.065, 7.744, 19.495], [10.537, 10.185, 21.805], [10.152, 9.405, 14.537], [3.535, 2.209, 21.621], [10.722, 6.38, 17.931], [5.29, 0.801, 22.106], [10.54, 8.713, 23.195], [1.788, 0.798, 22.094], [10.529, 2.213, 21.615], [5.273, 8.774, 19.503], [3.562, 6.227, 18.014], [8.803, 6.353, 19.85], [8.788, 2.171, 23.578], [5.29, 6.049, 22.105], [1.888, 3.532, 19.606], [3.541, 8.712, 23.199], [7.05, 7.464, 21.62], [3.544, 7.458, 21.616], [3.542, 10.182, 21.808], [5.284, 4.61, 23.637], [1.733, 8.829, 19.645], [5.321, 6.306, 19.981], [1.79, 7.416, 23.564], [5.263, 0.993, 19.93], [1.793, 4.988, 18.19], [8.778, 5.268, 17.886], [8.8, 7.42, 23.577], [7.039, 4.937, 21.823], [6.936, 6.467, 17.928], [8.788, 0.805, 22.1], [1.789, 6.044, 22.098], [5.413, 4.973, 18.37], [5.283, 2.167, 23.582], [3.722, 5.262, 14.125], [5.295, 7.417, 23.575], [8.789, 4.614, 23.633], [10.539, 4.931, 21.812], [5.25, 3.52, 19.816], [7.045, 8.714, 23.205], [10.535, 3.46, 23.204], [1.791, 9.858, 23.619], [4.336, 2.207, 15.062], [3.16, 0.078, 14.5], [5.046, 7.421, 16.039], [5.292, 9.909, 16.037], [3.515, 0.966, 17.964], [2.898, 7.927, 14.901], [10.531, 7.432, 15.686], [10.546, 0.944, 18.238], [0.308, 3.287, 11.674], [8.962, 0.256, 16.382], [9.877, 10.274, 12.389], [10.486, 3.976, 14.634], [6.753, 1.159, 15.193], [1.836, 4.466, 16.224], [0.924, 6.186, 13.75], [3.439, 8.927, 17.797], [2.662, 6.682, 13.579], [8.785, 10.29, 18.273], [7.237, 9.134, 17.933]]}, "run_times": ["melt and quench of 2 cells with the learned potential PET-MAD, 64 runs (163 atoms): 2,571 to 5,003 s each on 4 vCPUs (AMD EPYC, Intel Xeon).", "r²SCAN relaxation, 128 runs (163 atoms): 130 to 856 s each on 16 vCPUs (AMD EPYC, Intel Xeon).", "HSE06 single point, 4 runs (163 atoms): 419 to 709 s each on 16 vCPUs (AMD EPYC, Intel Xeon)."]}